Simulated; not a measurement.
{"formula": "Ba4Ta2O9", "space_group": "C2/c", "property": "spin–orbit splittings at the band edges", "method": {"name": "r²SCAN with spin–orbit coupling", "program": "dft", "known_error": "In our tests on 11 semiconductors with no atom heavier than tellurium, r²SCAN's split-off energies were typically 5% under the measured ones (in Carrier and Wei, arXiv:cond-mat/0403409), while its gaps are usually too narrow, and its spin splittings have had only one test against measurement (Sakano et al., arXiv:1205.3005)."}, "notes": ["The bands, and so the gap, were made self-consistent with spin–orbit coupling, with no atom moved.", "The crystal has an inversion, which with time reversal keeps every level twofold, so no band's spins are split.", "Coordinates of k are in the reciprocal axes of the conventional cell.", "The remaining notes are on the crystal's structure and ground state.", "In a wide-gap oxide of Ti, V, Nb, Ta, Mo or W, the gap in r²SCAN is typically 0 to 15% below the measured edge of absorption, by our tests."], "caution": "The crystal's structure or ground state is in some doubt; see the notes after the results.", "structure": {"cell": {"a": 10.234, "b": 6.029, "c": 16.181, "beta": 90.51}, "sites": [["Ba", "4a", 0, 0, 0], ["Ba", "4e", 0, 0.0138, 0.25], ["Ba", "8f", 0.165, 0.4864, 0.614], ["Ta", "8f", 0.1683, 0.487, 0.831], ["O", "4e", 0, 0.4774, 0.25], ["O", "8f", 0.0697, 0.2537, 0.8805], ["O", "8f", 0.1136, 0.2889, 0.4041], ["O", "8f", 0.173, 0.0782, 0.1131], ["O", "8f", 0.241, 0.2208, 0.7435]], "relaxed_in": "r²SCAN", "starting_structure": "a calculated one from the Materials Project"}, "values": {"r²SCAN_gap_without_the_coupling_eV": 3.98, "r²SCAN_gap_with_the_coupling_eV": 3.96, "valence_top_at": "zone-boundary point k = (0.5, 0.5, 0)", "conduction_bottom_at": "Γ", "valence_spin_splitting_meV": 0, "valence_spin_splitting_coefficient_α_eV_Å": 0, "conduction_spin_splitting_meV": 0, "conduction_spin_splitting_coefficient_α_eV_Å": 0}, "ground_state": {"method": "r²SCAN", "program": "dft", "energy_above_hull_meV_per_atom": 20, "magnetic_order": "none"}, "notes_on_the_results": {"notes": ["Without the coupling, neither edge is a threefold level that lies clear of the other bands, so no split-off energy is given.", "The remaining notes are on the crystal's structure and ground state.", "The crystal's relaxation began in space group P2_1/c with 60 atoms in the primitive cell, and ended within 0.03 Å of the higher symmetry of space group C2/c.", "The crystal lies 20 meV per atom above another structure of this formula, one from the Materials Project in space group P6_3/m."]}, "run_times": {"this_property": ["r²SCAN+SOC single point with band energies (30 atoms, 24 k-points, with a search for the band edges over many further k-points): 83 s on 16 vCPUs (Intel Xeon)."]}}